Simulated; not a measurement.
{"formula": "Ba4As", "space_group": "Fdd2", "property": "electric field gradients and quadrupole couplings", "method": {"name": "r²SCAN+rVV10", "program": "dft", "known_error": "In our tests on 74 crystals, none a known magnet or with a U, 83 quadrupole couplings lay typically 10% from the measured ones, but small ones can be far off, and in four salts with nearly degenerate d orbitals Fe's Mössbauer splittings were mostly 1.6 to 3 times too large."}, "notes": ["The gradients are for atoms at rest. Vzz is the tensor's principal value of largest size. A coupling is the size of eQVzz/h, for the isotope's tabulated quadrupole moment Q (Stone, IAEA, INDC(NDS)-0833, 2021). A site's number counts its element's sites in the structure's order.", "The gradients are those of the magnetic state, whose order, uneven filling of the orbitals or slight distortion can give a site a gradient or an asymmetry that the structure's symmetry forbids. Where it makes a site's atoms differ, the largest is given. An NQR line leaves out the hyperfine field of that order, which would split it."], "caution": "Some of these results are doubtful; see the notes after them.", "structure": {"cell": {"a": 15.373, "b": 15.609, "c": 9.225}, "sites": [["Ba", "16b", 0.1284, 0.091, 0.012], ["Ba", "16b", 0.1194, 0.0861, 0.5], ["As", "8a", 0, 0, 0.2358]], "relaxed_in": "r²SCAN+rVV10", "starting_structure": "a calculated one from the Alexandria database"}, "values": {"sites": {"Ba1": {"Vzz_1e21_V_per_m2": -11.4, "asymmetry": 0.63, "isotope": "137Ba", "quadrupole_coupling_size_MHz": 64.8, "highest_NQR_line_MHz": 34.5}, "Ba2": {"Vzz_1e21_V_per_m2": -13.2, "asymmetry": 0.27, "isotope": "137Ba", "quadrupole_coupling_size_MHz": 75.1, "highest_NQR_line_MHz": 38.0}, "As": {"Vzz_1e21_V_per_m2": -2.08, "asymmetry": 0.04, "Vzz_axis": "along a", "isotope": "75As", "quadrupole_coupling_size_MHz": 15.7, "highest_NQR_line_MHz": 7.84}}}, "ground_state": {"method": "r²SCAN+rVV10", "program": "dft", "energy_above_hull_meV_per_atom": 60, "magnetic_order": "ferromagnetic", "kind_of_order_is_decided_in_this_method": false}, "notes_on_the_results": {"notes": ["Among the atoms of As, Vzz lies along 2 different directions.", "By Löwdin's projections, As's p orbital along the axis of Vzz holds 1.36 electrons, and the two across it 1.35 each on average. These counts move charge from anions to cations, so they compare only between sites with like neighbours, and to about 0.03 electron. In our tests an imbalance of under 0.2 electron followed the gradient poorly.", "At Ba1 and Ba2, a coarser mesh of k-points may change the gradient by up to a quarter, or by 0.04 × 10²¹ V/m² where it is small.", "The remaining notes are on the crystal's structure and ground state.", "DFT often gives a metal weak moments that the real one lacks, so this one's may not be real.", "The ground state's bands, in r²SCAN+rVV10, touch or overlap only slightly, and that functional can close a real gap."]}, "run_times": {"this_property": ["r²SCAN+rVV10 single point with electric field gradients, with its SCF unconverged, 2 runs (10 atoms, 9×9×9 k-mesh, spin-polarised): 15 to 27 min each on 16 vCPUs.", "r²SCAN+rVV10 single point with electric field gradients (10 atoms, 9×9×9 k-mesh, spin-polarised): 8.0 min on 32 vCPUs (Intel Xeon).", "r²SCAN+rVV10 single point with electric field gradients (10 atoms, 7×7×7 k-mesh, spin-polarised): 17 min on 16 vCPUs (Intel Xeon).", "r²SCAN+rVV10 single point (10 atoms, 192 k-points, spin-polarised): 5.2 min on 16 vCPUs (AMD EPYC).", "Together these used 21 vCPU-hours."]}}